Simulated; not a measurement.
{"formula": "TaCoRhPd", "space_group": "Pmmm", "property": "plasma frequency and Fermi velocity", "method": {"name": "r²SCAN", "program": "The DFT code and BoltzTraP2 26.3.1", "known_error": "In our tests on 28 metals, its plasma frequencies missed the measured ones by 13% in the median and were mostly too high, most of all in the magnets Fe and FeSn, at 1.7 and 2.6 times the measured."}, "notes": ["BoltzTraP2 interpolated the bands from 2028 irreducible k-points. The sums over the Fermi surface are at 300 K, without spin–orbit coupling. The plasma frequency is Drude's, unscreened. All electrons are taken to have one mean free path λ, which isn't calculated. Correlations that make electrons heavier are left out.", "These are the figures of the magnetic order that is given, and can change much with that order.", "The remaining notes are on the crystal's structure and ground state.", "r²SCAN puts the magnetic metals Cr, Fe and Co too low in energy beside many of their compounds, so one that has been made can seem unstable, most of all where that element is among its competing phases.", "r²SCAN can give a metal moments that are too large, or that the real one lacks, and can choose the wrong order."], "values": {"plasma_frequency_eV": 3.26, "rms_fermi_velocity_1e5_m_per_s": 3.91, "resistivity_times_mean_free_path_1e-16_ohm_m2": 23.2, "lowest_plasma_frequency_eV": 2.53, "highest_plasma_frequency_eV": 3.6, "resistivity_times_mean_free_path_along_best_axis_1e-16_ohm_m2": 17.4, "resistivity_times_mean_free_path_along_worst_axis_1e-16_ohm_m2": 47.2}, "structure": {"cell": {"a": 3.743, "b": 3.822, "c": 3.918}, "sites": [["Ta", "1a", 0, 0, 0], ["Co", "1d", 0.5, 0, 0.5], ["Rh", "1f", 0.5, 0.5, 0], ["Pd", "1g", 0, 0.5, 0.5]], "relaxed_in": "r²SCAN", "starting_structure": "a calculated one from the Alexandria database"}, "ground_state": {"method": "r²SCAN", "program": "dft", "energy_above_hull_meV_per_atom": 50, "magnetic_order": "antiferromagnetic"}, "notes_on_the_results": {"notes": ["The plasma frequency is 3.60 eV along a, 3.54 along c and 2.53 along b, with a root mean square of 3.26. On their own k-mesh, these sums have 0.37 states per eV and atom at the Fermi level.", "The resistivity times λ is 17.4 × 10⁻¹⁶ Ω m² along a, 19.7 along c and 47.2 along b, with a harmonic mean of 23.2."]}, "run_times": {"this_property": ["r²SCAN single point with band energies, 11 runs (8 atoms, 1,872 k-points, spin-polarised): from 25 s (bands at 125 k-points) to 64 s (bands at 320 k-points) on 16 vCPUs, summing to 6.5 min.", "BoltzTraP2, band interpolation and Boltzmann transport, 4 runs (8 atoms, 16 bands): from 7 s (125 irreducible k-points) to 34 s (2,028 irreducible k-points) on 4 vCPUs (AMD EPYC), summing to 67 s.", "Together these used 1.8 vCPU-hours."]}}